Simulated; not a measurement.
{"formula": "La6SnO12", "space_group": "P-1", "property": "surface energy and work function", "of": {"face": "(2 0 -1)", "termination": "O, with 3 O at 0.31 Å beneath it as cut"}, "method": {"name": "r²SCAN on a slab", "program": "dft", "known_error": "In our r²SCAN tests on four faces of Fe and Ni, work functions were 0.25 to 1.0 eV too low, and Fe's mean surface energy matched measurement; other magnets' are untested."}, "notes": ["The slab was started in the crystal's magnetic order, and no other was tried at the face.", "The surface stress is rough: in our test on one face of a metal, it went from 0.8 to 1.9 N/m with the mesh and the thickness.", "The moments are sizes, for each element's outermost atoms, however deep those lie. Each is within a sphere whose radius is about 0.4 of its atom's shortest bond, so a change in that bond at the face changes the value by that alone.", "The cut breaks 10.5 La–O (2.34 to 2.70 Å) and 2.1 Sn–O (2.10 Å) bonds per nm², for the two new faces together.", "The slab is bare and stoichiometric. A learned potential (PET-OMat) chose its cut and starting positions, from which r²SCAN relaxed it. A reconstruction may have been missed, and no other thickness was tried.", "The values leave out spin–orbit coupling.", "The remaining notes are on the crystal's structure and ground state.", "r²SCAN can give a metal moments that are too large, or that the real one lacks, and can choose the wrong order."], "caution": "The crystal's structure or ground state is in some doubt; see the notes after the results.", "values": {"surface_energy_J_per_m2": 0.62, "work_function_eV": 5.28, "tensile_surface_stress_averaged_over_directions_N_per_m": 0.4, "outer_atoms_move_out_from_slab_middle_A": {"O": -0.17}, "moment_within_spheres_of_topmost_atoms_μB": {"O": 0.76}, "their_moment_within_spheres_in_the_crystal_μB": {"O": 0.19}}, "structure": {"cell": {"a": 6.768, "b": 6.866, "c": 6.971, "alpha": 98.91, "beta": 101.46, "gamma": 96.77}, "sites": [["La", "2i", 0.1483, 0.6084, 0.2817], ["La", "2i", 0.2963, 0.1352, 0.5986], ["La", "2i", 0.3901, 0.7045, 0.8585], ["Sn", "1a", 0, 0, 0], ["O", "2i", 0.0449, 0.7013, 0.9376], ["O", "2i", 0.0606, 0.9586, 0.2959], ["O", "2i", 0.154, 0.4407, 0.5753], ["O", "2i", 0.2965, 0.0647, 0.9554], ["O", "2i", 0.4119, 0.8224, 0.5612], ["O", "2i", 0.4566, 0.5986, 0.1808]], "relaxed_in": "r²SCAN", "starting_structure": "a calculated one from the Alexandria database", "slab": {"atoms": 152, "thickness_A": 13.0, "surface_cell": {"a": 6.87, "b": 27.87, "gamma": 92.0}}}, "ground_state": {"method": "r²SCAN", "program": "dft", "energy_above_hull_meV_per_atom": 102, "magnetic_order": "antiferromagnetic"}, "notes_on_the_results": {"notes": ["The remaining notes are on the crystal's structure and ground state.", "The crystal's relaxation began in space group R-3 with 19 atoms in the primitive cell, and didn't keep that symmetry.", "Against the structure on which the magnetic orders were first compared, the lowest one's relaxation strains the crystal by up to 3.3% and shifts atoms by up to 0.17 Å.", "The ground state's Fermi level lies about 0.2 eV below a gap of about 0.6 eV, with 2 holes between them for every 38 atoms. The crystal's carriers and moments are those of holes in its anions' p bands. A functional without exact exchange spreads such holes too far, and so can a hybrid on the same symmetric structure. A real crystal would probably trap them, on single anions or in bonds between two, and not be a magnetic metal."]}, "run_times": {"this_property": ["The learned potential PET-OMat, first guess at the structure, which DFT may not use (38 atoms): 8 s on 4 vCPUs (Intel Xeon).", "The learned potential PET-OMat, screening and relaxations of candidate slabs, 6 runs: from 11 s (at most 96 atoms) to 9.9 min (at most 175 atoms, 12 faces) on 16 vCPUs (AMD EPYC), summing to 20 min.", "r²SCAN relaxation in a fixed cell (152 atoms, 9 k-points, spin-polarised, cell with vacuum, 14 steps): 14 min on 16 vCPUs (AMD EPYC).", "r²SCAN relaxation in a fixed cell (152 atoms, 12 k-points, spin-polarised, cell with vacuum, 8 steps): 19 s on one H100 GPU.", "r²SCAN relaxation in a fixed cell (152 atoms, 12 k-points, spin-polarised, cell with vacuum, 15 steps): 30 min on 32 vCPUs (AMD EPYC).", "r²SCAN single point, 5 runs (spin-polarised): from 1.9 min (38 atoms, 320 k-points) to 12 min (152 atoms, 16 k-points, cell with vacuum) on 16 vCPUs (AMD EPYC), summing to 28 min.", "r²SCAN single point (152 atoms, 24 k-points, spin-polarised, cell with vacuum): 20 s on one H100 GPU.", "r²SCAN single point with band energies (152 atoms, 24 k-points, bands at 14 k-points, spin-polarised, cell with vacuum): 14 min on 16 vCPUs (AMD EPYC).", "Together these used 36 vCPU-hours and 39 s of an H100.", "These runs were for 3 cuts of its faces together."]}}